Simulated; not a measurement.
{"material": "amorphous SiO₂/largely crystalline HfO₂ with an oxide layer of 75% Ca and 25% Zr", "family": "dipole layers between amorphous silica and largely crystalline hafnia", "design": {"dopant": "Ca", "codopant": "Zr", "share": 25}, "added_cations_1e14_per_cm2": {"Ca": 5.44, "Zr": 1.81}, "method": "Learned potentials made this structure. NEP89 quenched the two films, and PET-MAD relaxed them, and then, with every mass set to 25 u, melted the middle of the stack at 5000 K, held it at 3200 K for 4.5 ps, cooled it to 1400 K in 9 ps and then to 100 K, and relaxed it. r²SCAN at 500 eV (PAW, Γ point, dipole correction) then relaxed it for up to 12 steps, towards 0.12 eV/Å. Atoms tagged 0 stayed where the potentials put them, and those tagged 2 moved as one body. The undoped stacks' and crystalline oxides' values were calculated beforehand in the DFT code, with the same PAW files. A threshold shift is the vacuum step of a blank, which is the same stack with a layer of HfO₂, less this stack's.", "check_against_measurements": "This method missed its check: for six elements, differences between mean shifts were 0.32 V off, where 0.25 was allowed and predicting no change gives 0.44. That supports a large change's direction, and not its size. The other quantities are unchecked. No measured shift was compared for Ca. No measured shift was compared for Zr.", "limits": "There is no silicon channel, gate metal or fixed charge, and the layer was put at the interface by hand. The potentials have no explicit long-range electrostatics. PET-MAD's energies favour large dipoles more than r²SCAN's do, so it probably exaggerates differences between layers. The slab's free faces can set its gap. The melt's height is fixed by an assumed volume for each oxide, which the added thickness mostly repeats.", "note": "This is one small glass. Its step scatters from glass to glass by 0.6 to 1.2 V, depending on the layer, so only the mean of many is a prediction. A state's shares are as the DFT code divides it among the atoms, and another division would give other shares.", "zero_of_the_shifts": "The blank only adds HfO₂ to HfO₂, which should shift nothing, yet its vacuum step lies 0.26 ± 0.05 V from that of the stack with no layer, for an unknown cause. So the zero of these shifts is unsure by about that much, and those from the blank were mostly more negative than the measured ones.", "threshold_shift_of_all_cells_V": {"mean": -0.646, "standard_error": 0.07, "cells": 127, "mean_from_the_stack_with_no_layer": -0.382}, "r2SCAN": {"vacuum_step_hafnia_less_silica_eV": -0.812, "slab_gap_eV": 4.26, "highest_filled_state_shares": {"O": 0.94, "Si": 0.04, "Hf": 0.0, "Ca": 0.01, "Zr": 0.0}, "lowest_empty_state_shares": {"O": 0.39, "Si": 0.0, "Hf": 0.6, "Ca": 0.0, "Zr": 0.0}, "threshold_shift_V": -0.464, "largest_force_left_eV_per_angstrom": 0.078, "dopants": {"Ca": {"effective_coordination_number": 5.16, "oxygen_bond_angstrom": 2.335, "share_of_its_oxygens_on_Si": 0.64, "share_of_its_oxygens_on_Hf": 0.36}, "Zr": {"effective_coordination_number": 5.21, "oxygen_bond_angstrom": 2.079, "share_of_its_oxygens_on_Si": 0.17, "share_of_its_oxygens_on_Hf": 0.75}}, "Si_O_Si_bridges": 41, "oxygens_on_one_Si": 13, "O_O_bonds": 0}, "structure_from_the_learned_potentials": {"cell_angstrom": [10.5, 10.5, 29.0], "elements": "O O O O O O Si O Si Si Si O O O O O Si Si Si O O O O O O Si Si Si O O O Si O O O O Si O O O O Si O O O O Si Si O O Si Si O O Si O O O O O Si Si Si Si O O O Si O O O Si O O Hf O O Hf Hf Hf O O O Hf O O O O Hf O O O Hf O O Hf O O O O Hf O Hf O O Hf O O O O O O Hf Hf Hf O Hf Hf O O O Hf Hf O Hf O O O Hf O Hf O O O O O O O O Hf Hf O O Hf O O O Ca O O Zr O Ca Zr Ca O Ca Ca O O Ca O", "tags": "010001100100101110101101100111011110100001101111011100001100000110101010222211121121122122122121222111221222211122111111122211121211212121222211111111111111111111", "positions_angstrom": [[2.609, 7.785, 8.328], [9.349, 8.752, 12.677], [5.663, 5.964, 8.544], [4.306, 8.141, 6.379], [8.296, 1.01, 6.216], [2.757, 0.015, 11.263], [8.405, 9.325, 16.642], [8.242, 5.737, 7.539], [5.286, 4.387, 8.478], [2.902, 1.313, 10.415], [10.488, 8.053, 6.493], [6.395, 3.799, 7.469], [2.788, 2.694, 11.324], [2.153, 3.563, 5.759], [5.491, 3.868, 10.002], [1.725, 1.257, 9.208], [0.876, 6.554, 11.862], [8.825, 5.439, 6.053], [1.271, 7.305, 9.078], [3.838, 4.085, 7.816], [4.261, 1.471, 9.541], [1.776, 5.212, 11.685], [0.274, 1.742, 6.049], [7.634, 4.513, 11.463], [7.544, 0.22, 13.0], [6.728, 1.001, 6.546], [0.624, 3.317, 6.293], [6.182, 0.657, 12.228], [7.753, 6.76, 9.888], [10.061, 0.819, 10.921], [6.477, 1.127, 8.174], [5.454, 0.436, 9.259], [9.747, 6.098, 11.746], [6.083, 0.03, 10.723], [5.274, 4.548, 12.692], [6.797, 8.0, 7.563], [0.316, 4.436, 9.213], [1.538, 8.068, 5.975], [9.853, 0.628, 8.244], [2.889, 5.972, 6.304], [6.051, 10.086, 6.122], [3.808, 0.541, 14.379], [0.569, 3.323, 10.35], [4.785, 4.361, 5.399], [6.383, 2.276, 11.985], [1.283, 5.7, 9.123], [1.502, 3.603, 11.708], [0.186, 1.077, 9.537], [9.567, 6.902, 5.755], [9.3, 4.795, 9.517], [8.905, 9.98, 13.558], [8.574, 5.609, 10.704], [9.976, 4.324, 5.724], [4.895, 9.647, 8.444], [7.15, 6.618, 8.356], [6.222, 2.207, 5.562], [1.166, 7.346, 13.19], [1.126, 7.688, 10.644], [7.487, 4.775, 5.29], [0.604, 3.731, 7.848], [3.409, 4.463, 6.282], [5.507, 8.925, 7.125], [6.265, 3.812, 5.848], [6.07, 3.869, 11.529], [5.024, 0.226, 13.294], [0.049, 7.833, 8.145], [9.178, 10.151, 17.876], [2.859, 7.511, 6.744], [7.822, 3.13, 14.469], [9.984, 9.557, 6.144], [9.997, 0.641, 13.666], [9.77, 0.587, 6.637], [8.853, 3.671, 21.696], [1.86, 8.922, 21.703], [7.103, 10.335, 22.181], [3.603, 1.276, 23.71], [0.139, 4.745, 20.12], [3.598, 0.865, 18.434], [1.805, 3.589, 19.529], [5.355, 2.423, 23.284], [0.156, 7.596, 19.054], [5.185, 4.839, 18.078], [3.609, 8.967, 23.661], [0.046, 1.429, 17.557], [3.99, 10.391, 15.899], [1.856, 6.2, 21.893], [7.106, 6.526, 23.705], [8.985, 5.06, 18.137], [7.105, 5.085, 22.18], [1.856, 3.672, 21.699], [5.307, 2.031, 17.975], [5.358, 3.669, 21.697], [3.604, 10.335, 22.184], [7.308, 7.542, 19.74], [8.855, 8.92, 21.699], [7.039, 5.97, 18.148], [0.106, 6.526, 23.707], [5.354, 0.948, 21.895], [7.105, 1.277, 23.706], [3.583, 2.341, 19.854], [0.131, 6.217, 17.414], [1.819, 5.197, 17.944], [8.854, 2.423, 23.281], [3.606, 3.718, 23.655], [3.464, 10.162, 20.121], [1.857, 7.671, 23.285], [1.856, 0.95, 21.895], [0.104, 1.278, 23.708], [3.607, 6.524, 23.706], [0.75, 0.183, 16.163], [5.515, 7.322, 17.996], [3.515, 4.864, 19.999], [0.105, 10.337, 22.184], [3.606, 5.085, 22.179], [8.971, 8.749, 19.54], [7.06, 10.211, 16.584], [5.297, 3.459, 19.58], [3.667, 6.207, 18.155], [7.05, 4.854, 19.928], [2.262, 9.764, 17.965], [1.998, 2.091, 17.949], [5.356, 7.672, 23.281], [1.855, 2.423, 23.283], [0.104, 8.968, 23.659], [5.493, 8.577, 19.646], [0.122, 9.954, 20.106], [7.082, 2.34, 19.847], [8.855, 0.947, 21.893], [1.806, 8.817, 19.646], [5.354, 8.92, 21.696], [6.96, 0.928, 18.35], [7.234, 10.083, 19.939], [5.356, 6.197, 21.891], [0.001, 2.349, 19.441], [7.103, 8.968, 23.656], [10.458, 2.794, 16.186], [7.105, 3.719, 23.657], [5.255, 10.01, 18.32], [0.102, 3.719, 23.654], [0.105, 5.087, 22.181], [8.856, 7.672, 23.284], [8.856, 6.199, 21.893], [8.446, 2.33, 17.709], [8.873, 3.556, 19.589], [8.778, 9.199, 15.068], [2.426, 10.17, 14.074], [0.549, 7.774, 16.217], [1.235, 1.849, 14.591], [9.891, 5.44, 15.709], [3.525, 7.593, 19.602], [2.014, 9.147, 15.975], [0.606, 3.203, 12.947], [5.32, 8.732, 16.302], [8.658, 3.859, 16.043], [9.755, 7.164, 14.29], [8.324, 7.838, 17.344], [5.547, 3.597, 14.628], [1.017, 9.63, 12.246], [3.627, 2.122, 14.515], [7.034, 5.117, 16.321], [8.964, 2.379, 12.602], [3.292, 7.507, 16.613]]}, "structure_after_r2SCAN": {"cell_angstrom": [10.5, 10.5, 29.0], "elements": "O O O O O O Si O Si Si Si O O O O O Si Si Si O O O O O O Si Si Si O O O Si O O O O Si O O O O Si O O O O Si Si O O Si Si O O Si O O O O O Si Si Si Si O O O Si O O O Si O O Hf O O Hf Hf Hf O O O Hf O O O O Hf O O O Hf O O Hf O O O O Hf O Hf O O Hf O O O O O O Hf Hf Hf O Hf Hf O O O Hf Hf O Hf O O O Hf O Hf O O O O O O O O Hf Hf O O Hf O O O Ca O O Zr O Ca Zr Ca O Ca Ca O O Ca O", "tags": "010001100100101110101101100111011110100001101111011100001100000110101010222211121121122122122121222111221222211122111111122211121211212121222211111111111111111111", "positions_angstrom": [[2.609, 7.785, 8.328], [9.328, 8.79, 12.661], [5.663, 5.964, 8.544], [4.306, 8.141, 6.379], [8.296, 1.01, 6.216], [2.734, 0.023, 11.219], [8.318, 9.398, 16.606], [8.242, 5.737, 7.539], [5.286, 4.387, 8.478], [2.891, 1.333, 10.391], [10.488, 8.053, 6.493], [6.395, 3.799, 7.469], [2.785, 2.708, 11.306], [2.153, 3.563, 5.759], [5.493, 3.869, 9.996], [1.711, 1.294, 9.187], [0.884, 6.574, 11.864], [8.825, 5.439, 6.053], [1.27, 7.308, 9.078], [3.838, 4.085, 7.816], [4.243, 1.48, 9.504], [1.796, 5.237, 11.697], [0.274, 1.742, 6.049], [7.632, 4.534, 11.456], [7.506, 0.239, 12.976], [6.728, 1.001, 6.546], [0.624, 3.317, 6.293], [6.152, 0.696, 12.214], [7.76, 6.769, 9.879], [10.055, 0.828, 10.914], [6.477, 1.127, 8.174], [5.44, 0.444, 9.249], [9.763, 6.107, 11.718], [6.054, 0.05, 10.714], [5.267, 4.568, 12.676], [6.797, 8.0, 7.563], [0.306, 4.441, 9.209], [1.538, 8.068, 5.975], [9.853, 0.628, 8.244], [2.889, 5.972, 6.304], [6.051, 10.086, 6.122], [3.758, 0.622, 14.351], [0.571, 3.349, 10.355], [4.785, 4.361, 5.399], [6.4, 2.298, 11.945], [1.272, 5.705, 9.12], [1.507, 3.626, 11.705], [0.182, 1.083, 9.533], [9.567, 6.902, 5.755], [9.284, 4.783, 9.506], [8.871, 10.018, 13.538], [8.577, 5.615, 10.694], [9.976, 4.324, 5.724], [4.895, 9.647, 8.444], [7.15, 6.618, 8.356], [6.222, 2.207, 5.562], [1.149, 7.379, 13.191], [1.131, 7.701, 10.64], [7.487, 4.775, 5.29], [0.604, 3.731, 7.848], [3.409, 4.463, 6.282], [5.507, 8.925, 7.125], [6.265, 3.812, 5.848], [6.072, 3.887, 11.524], [4.974, 0.302, 13.267], [0.049, 7.833, 8.145], [9.095, 10.215, 17.836], [2.859, 7.511, 6.744], [7.766, 3.169, 14.454], [9.984, 9.557, 6.144], [9.954, 0.683, 13.646], [9.77, 0.587, 6.637], [8.748, 3.78, 21.654], [1.755, 9.031, 21.661], [6.998, 10.445, 22.14], [3.498, 1.385, 23.669], [0.037, 4.849, 20.068], [3.495, 0.958, 18.403], [1.701, 3.683, 19.488], [5.25, 2.532, 23.242], [0.063, 7.694, 19.02], [5.078, 4.916, 18.02], [3.504, 9.076, 23.62], [-0.056, 1.496, 17.534], [3.926, 10.472, 15.867], [1.752, 6.309, 21.852], [7.001, 6.636, 23.664], [8.883, 5.143, 18.097], [7.0, 5.194, 22.138], [1.751, 3.781, 21.657], [5.202, 2.12, 17.94], [5.253, 3.778, 21.656], [3.5, 10.444, 22.143], [7.22, 7.628, 19.701], [8.75, 9.029, 21.658], [6.938, 6.044, 18.094], [0.002, 6.635, 23.666], [5.249, 1.057, 21.854], [7.001, 1.386, 23.664], [3.478, 2.444, 19.818], [0.039, 6.297, 17.405], [1.727, 5.286, 17.909], [8.749, 2.532, 23.24], [3.502, 3.827, 23.614], [3.347, 10.272, 20.084], [1.752, 7.78, 23.244], [1.751, 1.059, 21.853], [-0.0, 1.387, 23.667], [3.502, 6.634, 23.665], [0.674, 0.256, 16.148], [5.42, 7.401, 17.97], [3.424, 4.967, 19.959], [0.0, 10.446, 22.142], [3.501, 5.194, 22.138], [8.876, 8.84, 19.513], [6.982, 10.296, 16.543], [5.187, 3.554, 19.54], [3.574, 6.296, 18.123], [6.941, 4.944, 19.881], [2.187, 9.838, 17.924], [1.893, 2.169, 17.921], [5.251, 7.781, 23.24], [1.75, 2.532, 23.242], [-0.0, 9.077, 23.618], [5.407, 8.66, 19.611], [0.023, 10.06, 20.06], [6.977, 2.426, 19.809], [8.75, 1.056, 21.852], [1.709, 8.917, 19.611], [5.249, 9.029, 21.655], [6.848, 1.02, 18.314], [7.138, 10.174, 19.893], [5.251, 6.306, 21.85], [-0.101, 2.45, 19.405], [6.998, 9.078, 23.614], [10.377, 2.858, 16.163], [7.0, 3.829, 23.616], [5.158, 10.09, 18.286], [-0.002, 3.828, 23.613], [0.0, 5.196, 22.139], [8.751, 7.781, 23.243], [8.751, 6.308, 21.852], [8.35, 2.404, 17.674], [8.77, 3.644, 19.556], [8.709, 9.255, 15.04], [2.368, 10.261, 14.042], [0.476, 7.846, 16.202], [1.188, 1.912, 14.603], [9.825, 5.506, 15.695], [3.42, 7.696, 19.555], [1.939, 9.224, 15.943], [0.595, 3.228, 12.93], [5.243, 8.813, 16.272], [8.59, 3.926, 16.023], [9.723, 7.215, 14.28], [8.214, 7.911, 17.296], [5.493, 3.708, 14.652], [0.995, 9.665, 12.231], [3.582, 2.202, 14.491], [6.94, 5.179, 16.268], [8.939, 2.417, 12.591], [3.215, 7.592, 16.573]]}, "run_times": ["melt and quench of 2 cells with the learned potential PET-MAD, 64 runs (162 atoms): 1,955 to 5,903 s each on 4 vCPUs (AMD EPYC, Intel Xeon).", "r²SCAN relaxation, 127 runs (162 atoms): 81 to 926 s each on 16 vCPUs (AMD EPYC, Intel Xeon).", "HSE06 single point, 4 runs (162 atoms): 489 to 983 s each on 16 vCPUs (AMD EPYC, Intel Xeon)."]}